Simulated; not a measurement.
{"material": "amorphous SiO₂/largely crystalline HfO₂ with an oxide layer of 75% Y and 25% Tl", "family": "dipole layers between amorphous silica and largely crystalline hafnia", "design": {"dopant": "Tl", "codopant": "Y", "share": 75}, "added_cations_1e14_per_cm2": {"Tl": 1.81, "Y": 5.44}, "method": "Learned potentials made this structure. NEP89 quenched the two films, and PET-MAD relaxed them, and then, with every mass set to 25 u, melted the middle of the stack at 5000 K, held it at 3200 K for 4.5 ps, cooled it to 1400 K in 9 ps and then to 100 K, and relaxed it. r²SCAN at 500 eV (PAW, Γ point, dipole correction) then relaxed it for up to 12 steps, towards 0.12 eV/Å. Atoms tagged 0 stayed where the potentials put them, and those tagged 2 moved as one body. The undoped stacks' and crystalline oxides' values were calculated beforehand in the DFT code, with the same PAW files. A threshold shift is the vacuum step of a blank, which is the same stack with a layer of HfO₂, less this stack's.", "check_against_measurements": "This method missed its check: for six elements, differences between mean shifts were 0.32 V off, where 0.25 was allowed and predicting no change gives 0.44. That supports a large change's direction, and not its size. The other quantities are unchecked. No measured shift was compared for Tl. Measured with Y alone, in other stacks: −0.14 V for 0.1 nm of its oxide, and −0.22 V for 0.7 nm (Zheng et al., IEEE Transactions on Electron Devices, 2022).", "limits": "There is no silicon channel, gate metal or fixed charge, and the layer was put at the interface by hand. The potentials have no explicit long-range electrostatics. PET-MAD's energies favour large dipoles more than r²SCAN's do, so it probably exaggerates differences between layers. The slab's free faces can set its gap. The melt's height is fixed by an assumed volume for each oxide, which the added thickness mostly repeats.", "note": "This is one small glass. Its step scatters from glass to glass by 0.6 to 1.2 V, depending on the layer, so only the mean of many is a prediction. A state's shares are as the DFT code divides it among the atoms, and another division would give other shares.", "zero_of_the_shifts": "The blank only adds HfO₂ to HfO₂, which should shift nothing, yet its vacuum step lies 0.26 ± 0.05 V from that of the stack with no layer, for an unknown cause. So the zero of these shifts is unsure by about that much, and those from the blank were mostly more negative than the measured ones.", "threshold_shift_of_all_cells_V": {"mean": -0.614, "standard_error": 0.071, "cells": 126, "mean_from_the_stack_with_no_layer": -0.345}, "r2SCAN": {"vacuum_step_hafnia_less_silica_eV": -0.859, "slab_gap_eV": 3.586, "highest_filled_state_shares": {"O": 0.67, "Si": 0.0, "Hf": 0.02, "Y": 0.03, "Tl": 0.28}, "lowest_empty_state_shares": {"O": 0.35, "Si": 0.01, "Hf": 0.04, "Y": 0.06, "Tl": 0.54}, "threshold_shift_V": -0.432, "largest_force_left_eV_per_angstrom": 0.068, "dopants": {"Tl": {"effective_coordination_number": 2.76, "oxygen_bond_angstrom": 2.598, "share_of_its_oxygens_on_Si": 0.5, "share_of_its_oxygens_on_Hf": 0.33}, "Y": {"effective_coordination_number": 5.22, "oxygen_bond_angstrom": 2.242, "share_of_its_oxygens_on_Si": 0.29, "share_of_its_oxygens_on_Hf": 0.67}}, "Si_O_Si_bridges": 45, "oxygens_on_one_Si": 6, "O_O_bonds": 0}, "structure_from_the_learned_potentials": {"cell_angstrom": [10.5, 10.5, 29.0], "elements": "O Si O Si O O O Si Si Si Si O O O O O O O Si O O O O O O O O Si Si O O O Si Si Si Si O O O O O Si O Si Si O O Si O O O Si Si Si O O Si O O O O O O O O O O Si Si O O Si O O O Hf Hf O O O O Hf Hf O O Hf O O O Hf Hf O Hf O O O O O O Hf Hf Hf O Hf Hf O O O O O O O O O Hf Hf Hf O O O O Hf Hf O O O Hf O O Hf O Hf Hf O Hf O O O O Hf O O O O O O O O Y O Y O O O Y Y Tl O Y Tl O Y", "tags": "000111001000100001110011001000101100001100001110000111111100111110111110122111221122221221111121112222111211111111122221222222111121212122122222111111111111111111", "positions_angstrom": [[5.39, 8.342, 5.72], [2.246, 3.444, 5.804], [2.34, 6.485, 7.788], [2.322, 8.977, 11.412], [9.095, 5.155, 10.612], [5.961, 9.232, 13.017], [1.194, 2.421, 5.086], [0.856, 8.887, 6.302], [7.791, 4.384, 9.977], [4.861, 2.137, 6.418], [2.404, 6.354, 6.159], [0.125, 1.775, 7.411], [9.473, 9.659, 10.437], [1.341, 10.381, 5.865], [5.27, 7.155, 8.036], [6.27, 3.005, 6.43], [5.158, 4.375, 8.279], [3.202, 3.733, 9.769], [1.708, 1.352, 11.089], [5.572, 6.784, 12.425], [3.773, 2.955, 5.511], [7.704, 4.504, 8.314], [9.026, 10.082, 13.139], [8.215, 5.51, 14.76], [3.962, 6.274, 5.79], [1.108, 8.76, 7.9], [2.362, 8.089, 10.056], [6.443, 4.4, 7.283], [5.823, 9.786, 6.334], [7.312, 9.922, 5.745], [7.184, 0.361, 9.955], [1.628, 7.661, 5.564], [5.554, 5.192, 12.145], [7.256, 4.197, 14.64], [0.986, 2.712, 8.391], [5.941, 8.342, 8.891], [6.418, 5.698, 6.291], [5.719, 9.681, 7.962], [2.654, 0.06, 11.154], [0.846, 8.967, 12.113], [4.353, 1.982, 7.97], [0.433, 1.247, 5.908], [5.031, 0.62, 5.86], [8.786, 10.09, 6.298], [10.038, 9.97, 11.939], [5.273, 8.456, 10.377], [3.522, 8.428, 12.336], [1.553, 7.498, 8.802], [9.752, 8.802, 6.034], [9.444, 0.815, 5.446], [1.853, 4.984, 5.469], [2.711, 4.076, 11.263], [0.119, 5.172, 10.044], [5.14, 8.312, 12.006], [0.271, 1.012, 11.813], [2.234, 2.651, 11.945], [6.818, 1.735, 10.728], [5.427, 2.421, 10.21], [0.121, 3.906, 9.039], [8.699, 10.322, 7.913], [7.549, 8.332, 9.167], [6.487, 4.942, 10.821], [10.432, 1.26, 14.986], [0.319, 6.616, 9.372], [1.503, 1.724, 9.552], [2.088, 3.343, 7.403], [1.318, 4.946, 11.164], [8.256, 9.807, 9.374], [4.532, 3.123, 9.082], [7.999, 2.82, 10.332], [8.822, 8.971, 18.097], [5.295, 6.881, 6.434], [8.819, 0.443, 19.902], [7.838, 0.479, 23.91], [7.51, 9.229, 22.096], [7.659, 4.091, 17.954], [7.694, 0.357, 18.024], [0.814, 7.454, 20.102], [10.279, 0.484, 23.859], [4.981, 9.235, 21.9], [8.716, 7.443, 20.181], [2.231, 4.241, 18.624], [1.147, 3.978, 22.385], [2.587, 3.977, 23.912], [5.028, 7.483, 23.858], [8.984, 5.729, 23.485], [0.907, 4.182, 20.286], [7.838, 3.978, 23.914], [2.26, 2.228, 22.097], [10.046, 2.089, 19.722], [7.422, 7.508, 18.684], [6.227, 0.47, 20.213], [0.566, 2.479, 16.452], [9.627, 1.276, 17.727], [2.588, 0.478, 23.911], [1.805, 0.721, 16.619], [2.501, 3.624, 16.719], [0.894, 0.467, 20.273], [7.51, 2.23, 22.098], [3.732, 5.728, 23.486], [3.733, 9.227, 23.485], [6.397, 3.98, 22.386], [8.929, 3.859, 19.588], [10.009, 5.725, 19.747], [10.005, 9.233, 19.81], [2.26, 9.229, 22.097], [6.23, 3.939, 20.232], [6.299, 9.238, 18.263], [3.787, 3.79, 19.803], [4.052, 1.655, 18.045], [3.69, 0.557, 20.198], [6.692, 2.226, 18.174], [7.923, 10.45, 16.089], [1.229, 2.379, 18.564], [5.084, 2.141, 19.743], [1.147, 0.479, 22.386], [8.984, 2.229, 23.487], [10.279, 3.984, 23.855], [10.233, 2.236, 21.901], [0.766, 5.585, 18.085], [7.838, 7.478, 23.911], [1.148, 7.479, 22.383], [8.983, 9.228, 23.486], [2.588, 7.477, 23.909], [10.232, 9.238, 21.899], [10.231, 5.738, 21.9], [4.912, 9.438, 19.781], [0.823, 9.486, 18.284], [8.733, 6.054, 17.968], [4.972, 5.53, 19.787], [2.26, 5.727, 22.097], [2.317, 0.471, 18.624], [6.397, 7.479, 22.385], [5.854, 7.491, 20.189], [6.397, 0.478, 22.385], [6.449, 3.99, 16.065], [7.51, 5.728, 22.099], [10.279, 7.484, 23.856], [6.294, 5.743, 18.276], [3.733, 2.228, 23.487], [4.982, 2.234, 21.903], [5.028, 3.983, 23.858], [5.029, 0.48, 23.857], [4.981, 5.737, 21.901], [3.97, 4.767, 11.992], [0.454, 3.902, 14.889], [6.726, 1.551, 12.267], [8.021, 2.839, 14.223], [10.232, 9.863, 16.287], [5.064, 1.103, 15.045], [6.996, 0.494, 14.05], [3.38, 6.036, 18.656], [9.309, 3.709, 16.903], [0.507, 7.715, 16.167], [4.559, 2.692, 16.259], [10.061, 5.664, 16.028], [3.557, 9.799, 15.261], [6.084, 4.498, 13.5], [10.014, 2.608, 13.476], [6.577, 7.508, 14.963], [3.418, 9.147, 18.46], [1.861, 7.581, 17.989]]}, "structure_after_r2SCAN": {"cell_angstrom": [10.5, 10.5, 29.0], "elements": "O Si O Si O O O Si Si Si Si O O O O O O O Si O O O O O O O O Si Si O O O Si Si Si Si O O O O O Si O Si Si O O Si O O O Si Si Si O O Si O O O O O O O O O O Si Si O O Si O O O Hf Hf O O O O Hf Hf O O Hf O O O Hf Hf O Hf O O O O O O Hf Hf Hf O Hf Hf O O O O O O O O O Hf Hf Hf O O O O Hf Hf O O O Hf O O Hf O Hf Hf O Hf O O O O Hf O O O O O O O O Y O Y O O O Y Y Tl O Y Tl O Y", "tags": "000111001000100001110011001000101100001100001110000111111100111110111110122111221122221221111121112222111211111111122221222222111121212122122222111111111111111111", "positions_angstrom": [[5.39, 8.342, 5.72], [2.246, 3.444, 5.804], [2.34, 6.485, 7.788], [2.41, 8.928, 11.377], [9.094, 5.128, 10.612], [6.088, 9.097, 12.993], [1.194, 2.421, 5.086], [0.856, 8.887, 6.302], [7.794, 4.348, 9.975], [4.861, 2.137, 6.418], [2.404, 6.354, 6.159], [0.125, 1.775, 7.411], [9.552, 9.54, 10.334], [1.341, 10.381, 5.865], [5.27, 7.155, 8.036], [6.27, 3.005, 6.43], [5.158, 4.375, 8.279], [3.215, 3.729, 9.772], [1.769, 1.282, 11.02], [5.568, 6.686, 12.412], [3.773, 2.955, 5.511], [7.704, 4.504, 8.314], [9.073, 9.964, 12.997], [8.374, 5.326, 14.6], [3.962, 6.274, 5.79], [1.108, 8.76, 7.9], [2.438, 8.049, 10.018], [6.443, 4.4, 7.283], [5.823, 9.786, 6.334], [7.312, 9.922, 5.745], [7.24, 0.317, 9.968], [1.628, 7.661, 5.564], [5.57, 5.103, 12.13], [7.394, 4.037, 14.496], [0.986, 2.712, 8.391], [5.941, 8.342, 8.891], [6.418, 5.698, 6.291], [5.719, 9.681, 7.962], [2.732, 0.008, 11.081], [0.927, 8.891, 12.049], [4.353, 1.982, 7.97], [0.433, 1.247, 5.908], [5.031, 0.62, 5.86], [8.786, 10.09, 6.298], [10.111, 9.862, 11.83], [5.305, 8.42, 10.381], [3.588, 8.396, 12.33], [1.553, 7.498, 8.802], [9.752, 8.802, 6.034], [9.444, 0.815, 5.446], [1.853, 4.984, 5.469], [2.717, 4.027, 11.271], [0.122, 5.16, 10.064], [5.203, 8.226, 12.005], [0.32, 0.902, 11.682], [2.237, 2.579, 11.908], [6.816, 1.69, 10.72], [5.447, 2.392, 10.17], [0.121, 3.906, 9.039], [8.699, 10.322, 7.913], [7.554, 8.302, 9.124], [6.472, 4.897, 10.779], [10.597, 1.082, 14.782], [0.339, 6.609, 9.404], [1.562, 1.706, 9.501], [2.088, 3.343, 7.403], [1.317, 4.892, 11.18], [8.282, 9.757, 9.356], [4.542, 3.12, 9.079], [8.003, 2.785, 10.346], [9.053, 8.735, 17.891], [5.295, 6.881, 6.434], [9.061, 0.191, 19.706], [8.093, 0.234, 23.665], [7.765, 8.984, 21.852], [7.871, 3.854, 17.79], [7.905, 0.114, 17.868], [1.069, 7.217, 19.854], [10.534, 0.239, 23.614], [5.236, 8.991, 21.656], [8.964, 7.201, 19.97], [2.462, 4.021, 18.402], [1.402, 3.734, 22.141], [2.842, 3.733, 23.667], [5.283, 7.239, 23.614], [9.238, 5.484, 23.241], [1.177, 3.963, 20.049], [8.093, 3.734, 23.669], [2.515, 1.984, 21.853], [10.281, 1.834, 19.501], [7.67, 7.271, 18.477], [6.473, 0.215, 19.949], [0.763, 2.273, 16.248], [9.85, 1.03, 17.533], [2.843, 0.233, 23.667], [2.009, 0.496, 16.382], [2.682, 3.406, 16.486], [1.145, 0.224, 20.034], [7.765, 1.986, 21.854], [3.987, 5.484, 23.242], [3.988, 8.983, 23.24], [6.652, 3.736, 22.142], [9.192, 3.616, 19.382], [10.258, 5.488, 19.517], [10.26, 8.983, 19.578], [2.515, 8.984, 21.852], [6.488, 3.711, 19.968], [6.518, 8.984, 18.026], [4.046, 3.553, 19.534], [4.275, 1.44, 17.8], [3.938, 0.327, 19.951], [6.946, 1.978, 17.983], [8.12, 10.216, 15.919], [1.455, 2.151, 18.341], [5.328, 1.903, 19.492], [1.401, 0.234, 22.141], [9.239, 1.985, 23.242], [10.534, 3.74, 23.611], [10.488, 1.992, 21.657], [0.996, 5.358, 17.841], [8.093, 7.234, 23.666], [1.402, 7.235, 22.139], [9.238, 8.984, 23.241], [2.842, 7.233, 23.665], [10.486, 8.994, 21.655], [10.486, 5.493, 21.655], [5.142, 9.19, 19.542], [1.062, 9.25, 18.046], [8.965, 5.807, 17.778], [5.205, 5.303, 19.549], [2.515, 5.483, 21.852], [2.549, 0.242, 18.392], [6.652, 7.234, 22.141], [6.105, 7.253, 19.96], [6.652, 0.234, 22.14], [6.634, 3.764, 15.924], [7.765, 5.484, 21.855], [10.534, 7.24, 23.612], [6.524, 5.524, 18.044], [3.988, 1.984, 23.243], [5.237, 1.99, 21.658], [5.283, 3.738, 23.614], [5.283, 0.236, 23.613], [5.236, 5.493, 21.657], [3.977, 4.667, 12.035], [0.638, 3.72, 14.697], [6.622, 1.462, 12.238], [8.146, 2.686, 14.027], [10.426, 9.656, 16.091], [5.217, 0.86, 14.93], [7.141, 0.364, 13.961], [3.605, 5.815, 18.449], [9.51, 3.478, 16.707], [0.682, 7.502, 15.952], [4.707, 2.518, 16.018], [10.257, 5.47, 15.829], [3.832, 9.526, 15.236], [6.162, 4.367, 13.428], [10.144, 2.479, 13.329], [6.872, 7.439, 14.915], [3.647, 8.916, 18.229], [2.096, 7.35, 17.72]]}, "run_times": ["melt and quench of 2 cells with the learned potential PET-MAD, 64 runs (162 atoms): 1,993 to 5,493 s each on 4 vCPUs (AMD EPYC, Intel Xeon).", "r²SCAN relaxation, 126 runs (162 atoms): 98 to 1,571 s each on 16 vCPUs (AMD EPYC, Intel Xeon).", "HSE06 single point, 3 runs (162 atoms): 834 to 1,563 s each on 16 vCPUs (Intel Xeon)."]}